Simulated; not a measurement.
{"formula": "Rb8Au2O3", "space_group": "C2/m", "property": "electric field gradients and quadrupole couplings", "method": {"name": "r²SCAN+rVV10", "program": "dft", "known_error": "These runs use's own PAW data, which differ from the ground state's."}, "notes": ["The gradients are for atoms at rest. Vzz is the tensor's principal value of largest size. A coupling is the size of eQVzz/h, for the isotope's tabulated quadrupole moment Q (Stone, IAEA, INDC(NDS)-0833, 2021). A site's number counts its element's sites in the structure's order.", "Spin–orbit coupling is left out, which can move the gradients at and beside Au. In our tests it moved some heavy elements' by next to nothing, and Bi's in Bi₂Se₃ by over half."], "caution": "The crystal's structure or ground state is in some doubt; see the notes after the results.", "structure": {"cell": {"a": 16.044, "b": 8.379, "c": 7.141, "beta": 108.56}, "sites": [["Rb", "4i", 0.0922, 0, 0.3997], ["Rb", "4i", 0.3878, 0, 0.4978], ["Rb", "8j", 0.0948, 0.2184, 0.8847], ["Au", "4i", 0.2718, 0, 0.8329], ["O", "2a", 0, 0, 0], ["O", "4h", 0, 0.259, 0.5]], "relaxed_in": "r²SCAN+rVV10", "starting_structure": "a calculated one from the Alexandria database"}, "values": {"sites": {"Rb1": {"Vzz_1e21_V_per_m2": 5.42, "asymmetry": 0.22, "isotope": "87Rb", "quadrupole_coupling_size_MHz": 17.5, "highest_NQR_line_MHz": 8.82}, "Rb2": {"Vzz_1e21_V_per_m2": 9.3, "asymmetry": 0.4, "isotope": "87Rb", "quadrupole_coupling_size_MHz": 30.0, "highest_NQR_line_MHz": 15.4}, "Rb3": {"Vzz_1e21_V_per_m2": 8.97, "asymmetry": 0.27, "isotope": "87Rb", "quadrupole_coupling_size_MHz": 29.0, "highest_NQR_line_MHz": 14.7}, "Au": {"Vzz_1e21_V_per_m2": 2.61, "asymmetry": 0.48, "Vzz_axis": "at 60° to its shortest bond (to Rb)", "isotope": "197Au", "quadrupole_coupling_size_MHz": 34.5, "highest_NQR_line_MHz": 17.9}, "O1": {"Vzz_1e21_V_per_m2": -0.98, "asymmetry": 0.44, "isotope": "17O", "quadrupole_coupling_size_MHz": 0.604, "highest_NQR_line_MHz": 0.175}, "O2": {"Vzz_1e21_V_per_m2": 1.41, "asymmetry": 0.63, "isotope": "17O", "quadrupole_coupling_size_MHz": 0.871, "highest_NQR_line_MHz": 0.245}}}, "ground_state": {"method": "r²SCAN+rVV10", "program": "dft", "energy_above_hull_meV_per_atom": 51, "magnetic_order": "none"}, "notes_on_the_results": {"notes": ["By Löwdin's projections in the DFT code, Au's d orbitals hold 9.96 electrons, and dxy + dx²−y² − (dxz + dyz)/2 − dz² is 0.00, with z along the axis of Vzz. These counts move charge from anions to cations, so they compare only between sites with like neighbours, and to about 0.03 electron. A positive imbalance makes Vzz more positive, but uneven p orbitals, which aren't counted, often outweigh it.", "The gradient at Au is less sure than the known error says. Those of linear gold(I) were 11 to 38% too small, and those of square-planar gold(III) up to 1.9 mm/s off, most of all where the measured one is near zero.", "The remaining notes are on the crystal's structure and ground state.", "In our tests on compounds of Rh, Ir, Pd, Pt or Au with oxygen or a halogen, so narrow a gap in r²SCAN+rVV10 was typically 45 to 65% narrower than HSE06's, which may itself be too wide."]}, "run_times": {"this_property": ["r²SCAN+rVV10 single point with electric field gradients (13 atoms, 100 k-points): 44 s on 4 vCPUs (Intel Xeon).", "r²SCAN+rVV10 single point (13 atoms, 100 k-points): 21 s on 16 vCPUs (Intel Xeon).", "Together these used 8.5 vCPU-minutes."]}}